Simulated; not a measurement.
{"material": "amorphous Ti₅₁Nb₃₉Si₁₀ oxide", "nominal_atomic_percent": {"Nb": 12.21, "O": 68.7, "Si": 3.13, "Ti": 15.96}, "how_its_cells_were_made": "The learned potential PET-MAD-S 1.6 cooled 6 melts of about 98 atoms (starting temperature 3200 to 3600 K) at 70 to 79 K/ps, with its pressure corrected to DFT's, to 45% of their starting temperature, and then to 300 K in a few ps. VASP, in r²SCAN+rVV10 without spin, then relaxed each glass's atoms and volume at 0 K. Springs kept the hot anions from pairing. So fast a quench leaves more disorder than a real glass has, and the composition may really crystallise or unmix.", "cell": "Number 6 of 6. One cell's values scatter about the glass's.", "atoms_in_the_cell": {"Nb": 12, "O": 68, "Si": 3, "Ti": 16}, "structure": {"method": "A learned potential's quench, last relaxed in r²SCAN+rVV10 by our DFT code.", "cubic_cell_side_angstrom": 10.696, "positions_angstrom": {"Nb": [[9.06, 1.81, 8.28], [1.34, 2.62, 9.25], [6.76, 6.9, 3.88], [8.08, 9.46, 9.33], [9.09, 8.84, 3.13], [0.96, 5.72, 10.18], [5.97, 8.66, 6.87], [2.37, 1.44, 5.96], [6.84, 4.16, 8.64], [4.68, 2.12, 0.08], [4.38, 6.79, 9.01], [0.75, 10.35, 10.34]], "O": [[3.03, 7.07, 2.69], [1.57, 4.56, 8.66], [7.43, 2.5, 7.74], [8.66, 3.33, 9.71], [9.0, 5.93, 6.68], [7.59, 7.76, 2.27], [2.67, 5.41, 0.45], [4.41, 8.78, 8.38], [4.98, 3.39, 4.21], [6.36, 1.81, 1.58], [10.0, 5.66, 0.41], [1.67, 2.45, 2.67], [8.97, 9.79, 4.7], [10.64, 8.51, 6.47], [9.32, 2.01, 1.24], [0.18, 8.72, 2.74], [9.4, 10.54, 7.93], [5.55, 6.19, 2.11], [4.66, 3.61, 1.73], [3.66, 4.9, 6.45], [9.92, 4.17, 4.85], [8.38, 8.01, 8.13], [2.13, 0.82, 9.52], [4.63, 7.34, 0.07], [5.47, 8.35, 3.29], [1.63, 3.31, 5.28], [0.6, 3.66, 10.64], [7.96, 5.66, 9.05], [2.55, 6.78, 8.6], [9.85, 9.39, 10.24], [10.57, 2.84, 7.83], [0.62, 0.59, 1.33], [3.05, 9.53, 3.17], [4.59, 0.53, 9.81], [3.47, 0.34, 7.05], [6.32, 4.46, 6.82], [10.54, 1.28, 9.7], [10.23, 1.46, 3.65], [7.67, 4.28, 1.58], [2.86, 4.53, 3.18], [5.15, 5.09, 9.15], [8.94, 7.06, 4.1], [7.92, 0.66, 9.92], [7.58, 2.47, 3.79], [6.87, 5.03, 4.15], [7.03, 8.65, 10.57], [7.04, 7.93, 5.46], [0.96, 5.96, 6.36], [10.43, 3.68, 2.3], [2.58, 8.02, 5.85], [1.66, 9.3, 8.67], [5.04, 9.71, 1.31], [4.78, 9.29, 5.58], [8.36, 10.22, 2.02], [6.8, 9.99, 7.86], [3.73, 1.18, 1.77], [9.14, 1.44, 6.16], [2.45, 2.63, 7.5], [10.56, 6.64, 8.73], [4.89, 6.53, 4.8], [6.07, 2.95, 9.91], [0.67, 5.95, 3.73], [1.17, 7.46, 0.45], [3.41, 1.39, 4.45], [5.71, 6.94, 7.58], [0.92, 0.33, 5.87], [2.47, 9.62, 0.77], [3.19, 2.94, 10.15]], "Si": [[9.03, 6.53, 8.18], [3.61, 10.25, 1.81], [0.11, 1.94, 2.17]], "Ti": [[5.21, 4.76, 5.44], [1.47, 7.75, 7.21], [3.48, 2.67, 3.07], [9.24, 4.0, 0.67], [9.99, 10.2, 6.21], [3.89, 8.2, 4.4], [10.06, 5.98, 5.2], [9.14, 2.45, 4.68], [1.77, 8.16, 1.94], [2.0, 4.45, 6.8], [3.81, 5.49, 1.84], [3.38, 10.27, 8.66], [5.85, 8.07, 1.34], [7.86, 0.96, 1.05], [0.97, 4.23, 3.61], [6.5, 3.52, 2.77]]}}, "density": {"method": "The volume that VASP's r²SCAN+rVV10 gave after the learned potential's quench.", "known_error": "It was 4% from the measured density (root mean square) in 45 oxide glasses and dense films.", "g_per_cm3": 4.14}, "thermal_conductivity": {"method": "Calculated by the harmonic theory of Allen and Feldman, in r²SCAN+rVV10 without spin, by our plane-wave PAW DFT code. That relaxed the cell's atoms again at its volume, to 0.003 eV/Å, and found its force constants by perturbation theory, at 500 eV and Γ. They were interpolated to 4×4×4 wavevectors, with the long-ranged forces of the Born charges. A mode's diffusivity sums its couplings to the others by the heat flux, and we gave that sum's delta function a Gaussian's standard deviation of 1.2 meV, which is four spacings of the lower half of the modes. The modes have Bose–Einstein statistics, and the structure is frozen at every temperature. Anharmonicity, the long free paths of sound waves, any electrons' heat and a film's interfaces are left out.", "known_error": "It usually reads low, and it failed its check on films. For about 55 bulk oxide glasses at room temperature, it gave a median 0.8 of the measured value, and 0.65 to 1.1 for eight in ten. About a quarter of those were measured as diffusivities, which we multiplied by our own heat capacities. For 19 oxide and nitride films the median was 0.8 too, but that range was 0.5 to 1.6, and it predicted the changes between one laboratory's films no better than assuming none. In–Zn and In–Ga–Zn oxides read 0.45 to 0.75, and no oxide of Hf or Zr could be checked. Other temperatures are nearly unchecked, and the cold values can be much lower still, as Si₃N₄'s was at 100 K.", "at_300_k_w_per_m_k": 1.03, "along_x_y_and_z_at_300_k_w_per_m_k": [1.04, 0.985, 1.06], "by_temperature_w_per_m_k": {"100 K": 0.481, "150 K": 0.688, "200 K": 0.838, "250 K": 0.947, "300 K": 1.03, "400 K": 1.13, "500 K": 1.19, "600 K": 1.23}}, "dielectric_response": {"method": "Perturbation theory in r²SCAN+rVV10 by our DFT code, on a shifted 2×2×2 mesh, with the ions' part from the harmonic modes at Γ. One soft mode can dominate that part in a cell.", "known_error": "These weren't themselves checked against measurements. In 356 oxide cells both constants were a median 2% above those of a method in VASP, whose static constant erred by about 25% against measured oxides. That one was 1.6 to 1.8 times too high for five of nine films with much La or Zr, and only 0.4 to 0.6 of the four highest measured constants, those of Nb₂O₅, SrTa₂O₆, LaLuO₃ and a bismuth borate.", "electronic_dielectric_constant": 5.02, "static_dielectric_constant": 26.9, "mean_born_charges_e": {"Nb": 6.36, "O": -2.55, "Si": 4.19, "Ti": 5.27}}, "run_times": ["r²SCAN+rVV10 relaxation, perturbation theory with a field and Allen–Feldman sums in our DFT code (99 atoms): 474 s on 16 vCPUs (AMD EPYC)."]}